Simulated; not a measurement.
{"material": "amorphous Ta₀.₉Sc₀.₁O₂.₄ on GaN", "family": "amorphous insulators on GaN and silicon carbide", "design": {"channel": "GaN", "host": "Ta", "guest": "Sc", "share": 0.1, "nitrogen": 0}, "what": "one periodic stack of amorphous Ta₀.₉Sc₀.₁O₂.₄ and GaN(0001), with two interfaces", "formula": "Ga120Sc3Ta27H18N120O81", "method": "Quenched from the melt with the learned potential PET-MAD, and partly relaxed in r²SCAN with the channel's inner planes held. The barriers use this stack's line-up, HSE06 edges for the channel, and dielectric-dependent PBE0 edges for the vibrating glass. The channel is two mirrored halves, whose backs are capped with hydrogen and face each other across a gap.", "check_against_measurements": {"summary": "Barriers for holes were compared with 18 photoemission values from three groups, mostly of simple oxides on GaN. A change of insulator within one group's values was 0.63 eV off, against 1.03 eV for predicting no change, but among the metal oxides alone it was hardly better than predicting no change. Barriers for electrons failed the same check (1.6 eV off, no better than no change), and oxynitrides, the interface's own dipole and the other properties are unchecked.", "properties": {"barrier for holes": {"bar": "missed, with an error in a change of 0.63 eV, where 0.5 was allowed and predicting no change gives 1.03", "least_change_taken_as_resolved": "0.65 eV"}}, "failed": {"barrier for electrons": "an error in a change of 1.63 eV, against a bar of 0.50 and 1.60 for predicting no change"}}, "known_limit": "Against 12 measured cases on GaN and SiC, ten of this method's conduction edges were within about 0.8 eV, as often high as low. MgO's was about 3 eV too low, and that of an oxide of Al and Ti 1.5 eV too high. So a change in the barrier for electrons between insulators was no better than predicting none.", "caveats": ["By our own rule, a cell is partly crystallised if its cations' strongest Bragg peak is over half a perfect crystal's. Glassy ones have 0.15 to 0.4 of it, and some lie between.", "The hybrid's gaps of these glasses can miss those of real films by about 2 eV either way. Silica's is 9.9 eV against a measured 8.9 (Afanas'ev and Stesmans, 2000), and MgO's barriers on GaN are 2.3 eV for holes and 0.1 for electrons, against a measured 1.2 and 2.8 (Supardan and colleagues, 2019)."], "against_photoemission": "This very pair wasn't compared. In the check's Ta₂O₅ on GaN, the insulator's conduction edge over the channel's valence edge is 0.78 eV above one group's measured value, and the barrier for holes is 0.44 eV above one group's measured value. This design may miss by another amount.", "quench_ps": 13.8, "partly_crystallised": false, "strongest_bragg_peak_of_the_cations": 0.236, "barriers_ev": {"electrons": 1.49, "holes": 0.928}, "r2scan_gap_at_one_k_point_ev": 2.221, "largest_force_left_ev_angstrom": 0.104, "structure_from_learned_potential": {"lattice_angstrom": [[9.567, 5.524, 0.0], [-9.567, 5.524, 0.0], [0.0, 0.0, 46.545]], "sites_fractional": [["Ga", 0.0044, 0.5023, 0.6033], ["Ga", 0.1682, 0.8381, 0.6069], ["Ga", 0.9922, 0.9991, 0.6019], ["Ga", 0.1669, 0.3331, 0.6031], ["Ga", 0.333, 0.6656, 0.6004], ["Ga", 0.3348, 0.1723, 0.6013], ["Ga", 0.5023, 0.5008, 0.6013], ["Ga", 0.6615, 0.8309, 0.6023], ["Ga", 0.5084, 0.006, 0.6046], ["Ga", 0.6696, 0.3373, 0.5997], ["Ga", 0.8329, 0.671, 0.603], ["Ga", 0.8357, 0.172, 0.6026], ["N", 0.1678, 0.6734, 0.5897], ["N", 0.3366, 0.0023, 0.5917], ["N", 0.1612, 0.1637, 0.5889], ["N", 0.3333, 0.4974, 0.5883], ["N", 0.4985, 0.8365, 0.5888], ["N", 0.5028, 0.336, 0.587], ["N", 0.6681, 0.6694, 0.5877], ["N", 0.8261, 0.0015, 0.5884], ["N", 0.6694, 0.1706, 0.5884], ["N", 0.8402, 0.5072, 0.589], ["N", 0.0031, 0.8357, 0.5903], ["N", 0.0028, 0.3359, 0.5886], ["Ga", 0.1662, 0.668, 0.5476], ["Ga", 0.3337, 0.9994, 0.5483], ["Ga", 0.1655, 0.1664, 0.547], ["Ga", 0.3331, 0.499, 0.5467], ["Ga", 0.5004, 0.8344, 0.5471], ["Ga", 0.5004, 0.3339, 0.546], ["Ga", 0.6671, 0.6672, 0.5466], ["Ga", 0.832, 0.0003, 0.5469], ["Ga", 0.667, 0.1665, 0.5468], ["Ga", 0.8351, 0.5017, 0.5471], ["Ga", 0.001, 0.8333, 0.5478], ["Ga", 0.0004, 0.3337, 0.5471], ["N", 0.0, 0.5, 0.5333], ["N", 0.1667, 0.8333, 0.5333], ["N", 0.0, 0.0, 0.5333], ["N", 0.1667, 0.3333, 0.5333], ["N", 0.3333, 0.6667, 0.5333], ["N", 0.3333, 0.1667, 0.5333], ["N", 0.5, 0.5, 0.5333], ["N", 0.6667, 0.8333, 0.5333], ["N", 0.5, 0.0, 0.5333], ["N", 0.6667, 0.3333, 0.5333], ["N", 0.8333, 0.6667, 0.5333], ["N", 0.8333, 0.1667, 0.5333], ["Ga", 0.0, 0.5, 0.4912], ["Ga", 0.1667, 0.8333, 0.4912], ["Ga", 0.0, 0.0, 0.4912], ["Ga", 0.1667, 0.3333, 0.4912], ["Ga", 0.3333, 0.6667, 0.4912], ["Ga", 0.3333, 0.1667, 0.4912], ["Ga", 0.5, 0.5, 0.4912], ["Ga", 0.6667, 0.8333, 0.4912], ["Ga", 0.5, 0.0, 0.4912], ["Ga", 0.6667, 0.3333, 0.4912], ["Ga", 0.8333, 0.6667, 0.4912], ["Ga", 0.8333, 0.1667, 0.4912], ["N", 0.1667, 0.6667, 0.4775], ["N", 0.3333, 1.0, 0.4775], ["N", 0.1667, 0.1667, 0.4775], ["N", 0.3333, 0.5, 0.4775], ["N", 0.5, 0.8333, 0.4775], ["N", 0.5, 0.3333, 0.4775], ["N", 0.6667, 0.6667, 0.4775], ["N", 0.8333, 1.0, 0.4775], ["N", 0.6667, 0.1667, 0.4775], ["N", 0.8333, 0.5, 0.4775], ["N", 0.0, 0.8333, 0.4775], ["N", 1.0, 0.3333, 0.4775], ["Ga", 0.1667, 0.6667, 0.4354], ["Ga", 0.3333, 1.0, 0.4354], ["Ga", 0.1667, 0.1667, 0.4354], ["Ga", 0.3333, 0.5, 0.4354], ["Ga", 0.5, 0.8333, 0.4354], ["Ga", 0.5, 0.3333, 0.4354], ["Ga", 0.6667, 0.6667, 0.4354], ["Ga", 0.8333, 1.0, 0.4354], ["Ga", 0.6667, 0.1667, 0.4354], ["Ga", 0.8333, 0.5, 0.4354], ["Ga", 0.0, 0.8333, 0.4354], ["Ga", 1.0, 0.3333, 0.4354], ["N", 0.0, 0.5, 0.4217], ["N", 0.1667, 0.8333, 0.4217], ["N", 0.0, 0.0, 0.4217], ["N", 0.1667, 0.3333, 0.4217], ["N", 0.3333, 0.6667, 0.4217], ["N", 0.3333, 0.1667, 0.4217], ["N", 0.5, 0.5, 0.4217], ["N", 0.6667, 0.8333, 0.4217], ["N", 0.5, 0.0, 0.4217], ["N", 0.6667, 0.3333, 0.4217], ["N", 0.8333, 0.6667, 0.4217], ["N", 0.8333, 0.1667, 0.4217], ["Ga", 0.0, 0.5, 0.3796], ["Ga", 0.1667, 0.8333, 0.3796], ["Ga", 0.0, 0.0, 0.3796], ["Ga", 0.1667, 0.3333, 0.3796], ["Ga", 0.3333, 0.6667, 0.3796], ["Ga", 0.3333, 0.1667, 0.3796], ["Ga", 0.5, 0.5, 0.3796], ["Ga", 0.6667, 0.8333, 0.3796], ["Ga", 0.5, 0.0, 0.3796], ["Ga", 0.6667, 0.3333, 0.3796], ["Ga", 0.8333, 0.6667, 0.3796], ["Ga", 0.8333, 0.1667, 0.3796], ["N", 0.1667, 0.6667, 0.3659], ["N", 0.3333, 1.0, 0.3659], ["N", 0.1667, 0.1667, 0.3659], ["N", 0.3333, 0.5, 0.3659], ["N", 0.5, 0.8333, 0.3659], ["N", 0.5, 0.3333, 0.3659], ["N", 0.6667, 0.6667, 0.3659], ["N", 0.8333, 1.0, 0.3659], ["N", 0.6667, 0.1667, 0.3659], ["N", 0.8333, 0.5, 0.3659], ["N", 0.0, 0.8333, 0.3659], ["N", 1.0, 0.3333, 0.3659], ["H", 0.3333, 1.0, 0.3439], ["H", 0.1667, 0.1667, 0.3439], ["H", 0.3333, 0.5, 0.3439], ["H", 0.5, 0.8333, 0.3439], ["H", 0.6667, 0.6667, 0.3439], ["H", 0.6667, 0.1667, 0.3439], ["H", 0.8333, 0.5, 0.3439], ["H", 0.0, 0.8333, 0.3439], ["H", 1.0, 0.3333, 0.3439], ["Ga", 0.9948, 0.4984, 0.0012], ["Ga", 0.167, 0.8334, 0.9991], ["Ga", 0.9969, 0.9968, 0.0007], ["Ga", 0.1632, 0.33, 0.9994], ["Ga", 0.3252, 0.6596, 0.9991], ["Ga", 0.3305, 0.1662, 0.0026], ["Ga", 0.4962, 0.4977, 0.0005], ["Ga", 0.6639, 0.8329, 0.9998], ["Ga", 0.4953, 0.9981, 0.0019], ["Ga", 0.6623, 0.3302, 0.001], ["Ga", 0.8318, 0.6677, 0.0024], ["Ga", 0.8285, 0.1655, 0.9997], ["N", 0.1624, 0.6666, 0.0139], ["N", 0.3299, 0.9985, 0.0149], ["N", 0.1617, 0.1639, 0.0139], ["N", 0.3311, 0.4962, 0.0138], ["N", 0.4946, 0.8288, 0.0126], ["N", 0.4989, 0.3329, 0.0143], ["N", 0.663, 0.666, 0.014], ["N", 0.8305, 0.0002, 0.0135], ["N", 0.6629, 0.1662, 0.0145], ["N", 0.827, 0.4976, 0.0139], ["N", 0.0001, 0.8313, 0.014], ["N", 0.995, 0.3302, 0.0139], ["Ga", 0.1665, 0.6673, 0.0556], ["Ga", 0.3325, 0.9993, 0.0563], ["Ga", 0.1656, 0.1667, 0.0559], ["Ga", 0.3329, 0.4994, 0.0556], ["Ga", 0.4991, 0.8321, 0.0553], ["Ga", 0.5003, 0.3336, 0.0562], ["Ga", 0.6658, 0.6667, 0.0559], ["Ga", 0.8331, 0.0004, 0.0556], ["Ga", 0.6667, 0.1669, 0.0562], ["Ga", 0.8327, 0.4994, 0.0561], ["Ga", 0.0011, 0.8335, 0.0559], ["Ga", 0.9994, 0.3325, 0.0556], ["N", 0.0, 0.5, 0.0695], ["N", 0.1667, 0.8333, 0.0695], ["N", 0.0, 0.0, 0.0695], ["N", 0.1667, 0.3333, 0.0695], ["N", 0.3333, 0.6667, 0.0695], ["N", 0.3333, 0.1667, 0.0695], ["N", 0.5, 0.5, 0.0695], ["N", 0.6667, 0.8333, 0.0695], ["N", 0.5, 0.0, 0.0695], ["N", 0.6667, 0.3333, 0.0695], ["N", 0.8333, 0.6667, 0.0695], ["N", 0.8333, 0.1667, 0.0695], ["Ga", 0.0, 0.5, 0.1116], ["Ga", 0.1667, 0.8333, 0.1116], ["Ga", 0.0, 0.0, 0.1116], ["Ga", 0.1667, 0.3333, 0.1116], ["Ga", 0.3333, 0.6667, 0.1116], ["Ga", 0.3333, 0.1667, 0.1116], ["Ga", 0.5, 0.5, 0.1116], ["Ga", 0.6667, 0.8333, 0.1116], ["Ga", 0.5, 0.0, 0.1116], ["Ga", 0.6667, 0.3333, 0.1116], ["Ga", 0.8333, 0.6667, 0.1116], ["Ga", 0.8333, 0.1667, 0.1116], ["N", 0.1667, 0.6667, 0.1254], ["N", 0.3333, 1.0, 0.1254], ["N", 0.1667, 0.1667, 0.1254], ["N", 0.3333, 0.5, 0.1254], ["N", 0.5, 0.8333, 0.1254], ["N", 0.5, 0.3333, 0.1254], ["N", 0.6667, 0.6667, 0.1254], ["N", 0.8333, 1.0, 0.1254], ["N", 0.6667, 0.1667, 0.1254], ["N", 0.8333, 0.5, 0.1254], ["N", 0.0, 0.8333, 0.1254], ["N", 1.0, 0.3333, 0.1254], ["Ga", 0.1667, 0.6667, 0.1674], ["Ga", 0.3333, 1.0, 0.1674], ["Ga", 0.1667, 0.1667, 0.1674], ["Ga", 0.3333, 0.5, 0.1674], ["Ga", 0.5, 0.8333, 0.1674], ["Ga", 0.5, 0.3333, 0.1674], ["Ga", 0.6667, 0.6667, 0.1674], ["Ga", 0.8333, 1.0, 0.1674], ["Ga", 0.6667, 0.1667, 0.1674], ["Ga", 0.8333, 0.5, 0.1674], ["Ga", 0.0, 0.8333, 0.1674], ["Ga", 1.0, 0.3333, 0.1674], ["N", 0.0, 0.5, 0.1811], ["N", 0.1667, 0.8333, 0.1811], ["N", 0.0, 0.0, 0.1811], ["N", 0.1667, 0.3333, 0.1811], ["N", 0.3333, 0.6667, 0.1811], ["N", 0.3333, 0.1667, 0.1811], ["N", 0.5, 0.5, 0.1811], ["N", 0.6667, 0.8333, 0.1811], ["N", 0.5, 0.0, 0.1811], ["N", 0.6667, 0.3333, 0.1811], ["N", 0.8333, 0.6667, 0.1811], ["N", 0.8333, 0.1667, 0.1811], ["Ga", 0.0, 0.5, 0.2232], ["Ga", 0.1667, 0.8333, 0.2232], ["Ga", 0.0, 0.0, 0.2232], ["Ga", 0.1667, 0.3333, 0.2232], ["Ga", 0.3333, 0.6667, 0.2232], ["Ga", 0.3333, 0.1667, 0.2232], ["Ga", 0.5, 0.5, 0.2232], ["Ga", 0.6667, 0.8333, 0.2232], ["Ga", 0.5, 0.0, 0.2232], ["Ga", 0.6667, 0.3333, 0.2232], ["Ga", 0.8333, 0.6667, 0.2232], ["Ga", 0.8333, 0.1667, 0.2232], ["N", 0.1667, 0.6667, 0.2369], ["N", 0.3333, 1.0, 0.2369], ["N", 0.1667, 0.1667, 0.2369], ["N", 0.3333, 0.5, 0.2369], ["N", 0.5, 0.8333, 0.2369], ["N", 0.5, 0.3333, 0.2369], ["N", 0.6667, 0.6667, 0.2369], ["N", 0.8333, 1.0, 0.2369], ["N", 0.6667, 0.1667, 0.2369], ["N", 0.8333, 0.5, 0.2369], ["N", 0.0, 0.8333, 0.2369], ["N", 1.0, 0.3333, 0.2369], ["H", 0.3333, 1.0, 0.2589], ["H", 0.1667, 0.1667, 0.2589], ["H", 0.3333, 0.5, 0.2589], ["H", 0.5, 0.8333, 0.2589], ["H", 0.6667, 0.6667, 0.2589], ["H", 0.6667, 0.1667, 0.2589], ["H", 0.8333, 0.5, 0.2589], ["H", 0.0, 0.8333, 0.2589], ["H", 1.0, 0.3333, 0.2589], ["O", 0.9345, 0.8428, 0.6908], ["Ta", 0.1189, 0.4696, 0.9425], ["O", 0.6477, 0.5588, 0.8553], ["O", 0.0838, 0.5104, 0.6937], ["O", 0.6852, 0.6628, 0.9152], ["Ta", 0.8526, 0.9046, 0.772], ["O", 0.8064, 0.5065, 0.6897], ["O", 0.1978, 0.8691, 0.9598], ["Ta", 0.8284, 0.8536, 0.937], ["O", 0.4863, 0.0457, 0.8443], ["O", 0.0215, 0.9087, 0.7793], ["O", 0.3996, 0.0989, 0.748], ["Ta", 0.0183, 0.3508, 0.6694], ["O", 0.6244, 0.7898, 0.6416], ["Ta", 0.7359, 0.8683, 0.8316], ["O", 0.0325, 0.1403, 0.87], ["O", 0.7189, 0.7844, 0.7472], ["Sc", 0.3276, 0.6484, 0.8833], ["Ta", 0.2954, 0.0324, 0.938], ["O", 0.1109, 0.7487, 0.702], ["O", 0.1675, 0.8347, 0.6481], ["O", 0.5201, 0.5136, 0.6406], ["O", 0.3314, 0.8253, 0.867], ["Ta", 0.2871, 0.2839, 0.67], ["O", 0.9049, 0.3183, 0.8603], ["O", 0.0397, 0.5018, 0.6421], ["Ta", 0.6744, 0.5155, 0.9405], ["O", 0.4577, 0.0973, 0.9151], ["O", 0.7436, 0.9678, 0.684], ["O", 0.149, 0.9489, 0.8577], ["O", 0.8141, 0.0059, 0.8025], ["Ta", 0.6667, 0.4878, 0.6623], ["O", 0.3991, 0.7464, 0.6889], ["Ta", 0.5511, 0.9479, 0.8702], ["O", 0.6844, 0.8337, 0.9603], ["O", 0.2667, 0.5697, 0.7832], ["Ta", 0.0337, 0.9785, 0.8826], ["O", 0.1555, 0.3596, 0.748], ["O", 0.9781, 0.2975, 0.9162], ["O", 0.9801, 0.4863, 0.9619], ["Ta", 0.634, 0.1553, 0.9388], ["O", 0.9166, 0.9537, 0.6382], ["Sc", 0.2059, 0.6836, 0.6688], ["O", 0.9406, 0.615, 0.8629], ["Ta", 0.1206, 0.1896, 0.7314], ["O", 0.3322, 0.6492, 0.6395], ["O", 0.6033, 0.3805, 0.7337], ["O", 0.2918, 0.0266, 0.8036], ["Ta", 0.9578, 0.5877, 0.7175], ["O", 0.1663, 0.568, 0.908], ["O", 0.9401, 0.7993, 0.9062], ["O", 0.8189, 0.6598, 0.9613], ["O", 0.3443, 0.4763, 0.6823], ["O", 0.5981, 0.1459, 0.7], ["O", 0.4892, 0.0235, 0.9625], ["Ta", 0.4669, 0.6536, 0.6678], ["O", 0.801, 0.6713, 0.6429], ["O", 0.4016, 0.2625, 0.8631], ["Ta", 0.1436, 0.6353, 0.7823], ["O", 0.5095, 0.8217, 0.8992], ["O", 0.8539, 0.203, 0.6423], ["O", 0.6915, 0.114, 0.9019], ["O", 0.7711, 0.1517, 0.9612], ["O", 0.3474, 0.2329, 0.6375], ["Ta", 0.1511, 0.9377, 0.6852], ["Ta", 0.0088, 0.5007, 0.846], ["O", 0.2374, 0.2074, 0.7676], ["O", 0.3345, 0.1732, 0.963], ["O", 0.3603, 0.4127, 0.8143], ["O", 0.8712, 0.9949, 0.9096], ["O", 0.7462, 0.7547, 0.8039], ["O", 0.3802, 0.4999, 0.879], ["O", 0.7511, 0.0273, 0.8584], ["Ta", 0.3088, 0.4134, 0.775], ["O", 0.1341, 0.0007, 0.7275], ["Sc", 0.655, 0.5907, 0.7324], ["O", 0.0285, 0.5384, 0.7502], ["Ta", 0.2892, 0.9285, 0.8377], ["O", 0.1688, 0.0449, 0.9124], ["O", 0.0941, 0.2558, 0.6941], ["Ta", 0.2187, 0.9902, 0.7653], ["O", 0.5187, 0.4835, 0.9608], ["O", 0.8592, 0.6445, 0.7392], ["O", 0.1443, 0.3284, 0.9607], ["O", 0.1557, 0.3228, 0.6431], ["Ta", 0.4824, 0.2153, 0.7158], ["Ta", 0.7989, 0.6376, 0.8809], ["O", 0.8562, 0.2668, 0.6916], ["O", 0.1401, 0.0844, 0.669], ["Ta", 0.6992, 0.1044, 0.6729], ["O", 0.4682, 0.5098, 0.7555], ["O", 0.2066, 0.8124, 0.7626], ["O", 0.9736, 0.9555, 0.9619], ["O", 0.3381, 0.038, 0.6909], ["O", 0.9409, 0.0673, 0.7467], ["O", 0.2759, 0.6134, 0.962], ["O", 0.1852, 0.5433, 0.8501], ["O", 0.9867, 0.5003, 0.8065], ["O", 0.5015, 0.3442, 0.681], ["O", 0.851, 0.8365, 0.86], ["Ta", 0.4446, 0.4292, 0.8514], ["Ta", 0.8029, 0.8408, 0.6668], ["O", 0.7382, 0.4736, 0.9043], ["O", 0.3077, 0.2463, 0.712], ["O", 0.6875, 0.3674, 0.6387], ["O", 0.6605, 0.3322, 0.9564], ["O", 0.5479, 0.8074, 0.8417], ["Ta", 0.891, 0.1769, 0.887], ["O", 0.6389, 0.6542, 0.6884], ["O", 0.1916, 0.7557, 0.8173], ["O", 0.5686, 0.0311, 0.6426]]}, "structure_after_r2scan": {"lattice_angstrom": [[9.567, 5.524, 0.0], [-9.567, 5.524, 0.0], [0.0, 0.0, 46.545]], "sites_fractional": [["Ga", 0.0056, 0.5014, 0.6034], ["Ga", 0.1691, 0.8374, 0.607], ["Ga", 0.9934, 0.9986, 0.602], ["Ga", 0.1675, 0.332, 0.6032], ["Ga", 0.334, 0.6652, 0.6006], ["Ga", 0.3357, 0.1716, 0.6014], ["Ga", 0.5032, 0.5005, 0.6014], ["Ga", 0.662, 0.8299, 0.6025], ["Ga", 0.5096, 0.0056, 0.6046], ["Ga", 0.6706, 0.3371, 0.6], ["Ga", 0.8337, 0.6703, 0.6028], ["Ga", 0.8365, 0.171, 0.6025], ["N", 0.1688, 0.6728, 0.5899], ["N", 0.3376, 0.0017, 0.5917], ["N", 0.1624, 0.1633, 0.589], ["N", 0.3338, 0.4969, 0.5885], ["N", 0.4994, 0.8359, 0.5889], ["N", 0.5036, 0.3356, 0.5872], ["N", 0.6688, 0.6688, 0.5877], ["N", 0.827, 0.0003, 0.5886], ["N", 0.6708, 0.1706, 0.5885], ["N", 0.8411, 0.5067, 0.5892], ["N", 0.0041, 0.8352, 0.5903], ["N", 0.0037, 0.3352, 0.5886], ["Ga", 0.1664, 0.668, 0.5477], ["Ga", 0.3338, 0.9993, 0.5484], ["Ga", 0.1656, 0.1664, 0.5471], ["Ga", 0.3331, 0.4989, 0.5468], ["Ga", 0.5005, 0.8343, 0.5471], ["Ga", 0.5005, 0.3339, 0.5462], ["Ga", 0.6672, 0.6672, 0.5466], ["Ga", 0.832, 0.0001, 0.547], ["Ga", 0.6671, 0.1666, 0.5469], ["Ga", 0.8352, 0.5017, 0.5472], ["Ga", 0.0012, 0.8333, 0.5478], ["Ga", 0.0006, 0.3336, 0.5471], ["N", 0.0, 0.5, 0.5333], ["N", 0.1667, 0.8333, 0.5333], ["N", 0.0, 0.0, 0.5333], ["N", 0.1667, 0.3333, 0.5333], ["N", 0.3333, 0.6667, 0.5333], ["N", 0.3333, 0.1667, 0.5333], ["N", 0.5, 0.5, 0.5333], ["N", 0.6667, 0.8333, 0.5333], ["N", 0.5, 0.0, 0.5333], ["N", 0.6667, 0.3333, 0.5333], ["N", 0.8333, 0.6667, 0.5333], ["N", 0.8333, 0.1667, 0.5333], ["Ga", 0.0, 0.5, 0.4912], ["Ga", 0.1667, 0.8333, 0.4912], ["Ga", 0.0, 0.0, 0.4912], ["Ga", 0.1667, 0.3333, 0.4912], ["Ga", 0.3333, 0.6667, 0.4912], ["Ga", 0.3333, 0.1667, 0.4912], ["Ga", 0.5, 0.5, 0.4912], ["Ga", 0.6667, 0.8333, 0.4912], ["Ga", 0.5, 0.0, 0.4912], ["Ga", 0.6667, 0.3333, 0.4912], ["Ga", 0.8333, 0.6667, 0.4912], ["Ga", 0.8333, 0.1667, 0.4912], ["N", 0.1667, 0.6667, 0.4775], ["N", 0.3333, 1.0, 0.4775], ["N", 0.1667, 0.1667, 0.4775], ["N", 0.3333, 0.5, 0.4775], ["N", 0.5, 0.8333, 0.4775], ["N", 0.5, 0.3333, 0.4775], ["N", 0.6667, 0.6667, 0.4775], ["N", 0.8333, 1.0, 0.4775], ["N", 0.6667, 0.1667, 0.4775], ["N", 0.8333, 0.5, 0.4775], ["N", 0.0, 0.8333, 0.4775], ["N", 1.0, 0.3333, 0.4775], ["Ga", 0.1667, 0.6667, 0.4354], ["Ga", 0.3333, 1.0, 0.4354], ["Ga", 0.1667, 0.1667, 0.4354], ["Ga", 0.3333, 0.5, 0.4354], ["Ga", 0.5, 0.8333, 0.4354], ["Ga", 0.5, 0.3333, 0.4354], ["Ga", 0.6667, 0.6667, 0.4354], ["Ga", 0.8333, 1.0, 0.4354], ["Ga", 0.6667, 0.1667, 0.4354], ["Ga", 0.8333, 0.5, 0.4354], ["Ga", 0.0, 0.8333, 0.4354], ["Ga", 1.0, 0.3333, 0.4354], ["N", 0.0, 0.5, 0.4217], ["N", 0.1667, 0.8333, 0.4217], ["N", 0.0, 0.0, 0.4217], ["N", 0.1667, 0.3333, 0.4217], ["N", 0.3333, 0.6667, 0.4217], ["N", 0.3333, 0.1667, 0.4217], ["N", 0.5, 0.5, 0.4217], ["N", 0.6667, 0.8333, 0.4217], ["N", 0.5, 0.0, 0.4217], ["N", 0.6667, 0.3333, 0.4217], ["N", 0.8333, 0.6667, 0.4217], ["N", 0.8333, 0.1667, 0.4217], ["Ga", 0.0, 0.5, 0.3796], ["Ga", 0.1667, 0.8333, 0.3796], ["Ga", 0.0, 0.0, 0.3796], ["Ga", 0.1667, 0.3333, 0.3796], ["Ga", 0.3333, 0.6667, 0.3796], ["Ga", 0.3333, 0.1667, 0.3796], ["Ga", 0.5, 0.5, 0.3796], ["Ga", 0.6667, 0.8333, 0.3796], ["Ga", 0.5, 0.0, 0.3796], ["Ga", 0.6667, 0.3333, 0.3796], ["Ga", 0.8333, 0.6667, 0.3796], ["Ga", 0.8333, 0.1667, 0.3796], ["N", 0.1667, 0.6667, 0.3659], ["N", 0.3333, 1.0, 0.3659], ["N", 0.1667, 0.1667, 0.3659], ["N", 0.3333, 0.5, 0.3659], ["N", 0.5, 0.8333, 0.3659], ["N", 0.5, 0.3333, 0.3659], ["N", 0.6667, 0.6667, 0.3659], ["N", 0.8333, 1.0, 0.3659], ["N", 0.6667, 0.1667, 0.3659], ["N", 0.8333, 0.5, 0.3659], ["N", 0.0, 0.8333, 0.3659], ["N", 1.0, 0.3333, 0.3659], ["H", 0.3333, 1.0, 0.3439], ["H", 0.1667, 0.1667, 0.3439], ["H", 0.3333, 0.5, 0.3439], ["H", 0.5, 0.8333, 0.3439], ["H", 0.6667, 0.6667, 0.3439], ["H", 0.6667, 0.1667, 0.3439], ["H", 0.8333, 0.5, 0.3439], ["H", 0.0, 0.8333, 0.3439], ["H", 1.0, 0.3333, 0.3439], ["Ga", 0.9979, 0.4988, 0.0004], ["Ga", 0.169, 0.8332, 0.9992], ["Ga", 0.9987, 0.9967, 0.0005], ["Ga", 0.1656, 0.3313, 0.9993], ["Ga", 0.3281, 0.6608, 0.9989], ["Ga", 0.3323, 0.1664, 0.002], ["Ga", 0.4981, 0.4979, 0.0003], ["Ga", 0.6663, 0.8328, 0.9993], ["Ga", 0.4975, 0.9993, 0.0015], ["Ga", 0.6643, 0.3308, 0.0004], ["Ga", 0.8335, 0.6673, 0.0023], ["Ga", 0.8298, 0.165, 0.9997], ["N", 0.1646, 0.6664, 0.0138], ["N", 0.3319, 0.9992, 0.0149], ["N", 0.1639, 0.1644, 0.0137], ["N", 0.3334, 0.4973, 0.0139], ["N", 0.4976, 0.8303, 0.0123], ["N", 0.5006, 0.3328, 0.0142], ["N", 0.665, 0.6662, 0.014], ["N", 0.8323, 1.0, 0.0135], ["N", 0.6648, 0.167, 0.0145], ["N", 0.8299, 0.4974, 0.0136], ["N", 0.0019, 0.8312, 0.0141], ["N", 0.9968, 0.3303, 0.0136], ["Ga", 0.1666, 0.6671, 0.0555], ["Ga", 0.3328, 0.9995, 0.0562], ["Ga", 0.166, 0.1668, 0.0557], ["Ga", 0.3332, 0.4996, 0.0555], ["Ga", 0.4994, 0.8323, 0.0551], ["Ga", 0.5005, 0.3336, 0.056], ["Ga", 0.666, 0.6667, 0.0558], ["Ga", 0.8332, 0.0003, 0.0555], ["Ga", 0.6667, 0.1671, 0.0561], ["Ga", 0.8331, 0.4993, 0.0559], ["Ga", 0.0012, 0.8334, 0.0559], ["Ga", 0.9996, 0.3327, 0.0554], ["N", 0.0, 0.5, 0.0695], ["N", 0.1667, 0.8333, 0.0695], ["N", 0.0, 0.0, 0.0695], ["N", 0.1667, 0.3333, 0.0695], ["N", 0.3333, 0.6667, 0.0695], ["N", 0.3333, 0.1667, 0.0695], ["N", 0.5, 0.5, 0.0695], ["N", 0.6667, 0.8333, 0.0695], ["N", 0.5, 0.0, 0.0695], ["N", 0.6667, 0.3333, 0.0695], ["N", 0.8333, 0.6667, 0.0695], ["N", 0.8333, 0.1667, 0.0695], ["Ga", 0.0, 0.5, 0.1116], ["Ga", 0.1667, 0.8333, 0.1116], ["Ga", 0.0, 0.0, 0.1116], ["Ga", 0.1667, 0.3333, 0.1116], ["Ga", 0.3333, 0.6667, 0.1116], ["Ga", 0.3333, 0.1667, 0.1116], ["Ga", 0.5, 0.5, 0.1116], ["Ga", 0.6667, 0.8333, 0.1116], ["Ga", 0.5, 0.0, 0.1116], ["Ga", 0.6667, 0.3333, 0.1116], ["Ga", 0.8333, 0.6667, 0.1116], ["Ga", 0.8333, 0.1667, 0.1116], ["N", 0.1667, 0.6667, 0.1254], ["N", 0.3333, 1.0, 0.1254], ["N", 0.1667, 0.1667, 0.1254], ["N", 0.3333, 0.5, 0.1254], ["N", 0.5, 0.8333, 0.1254], ["N", 0.5, 0.3333, 0.1254], ["N", 0.6667, 0.6667, 0.1254], ["N", 0.8333, 1.0, 0.1254], ["N", 0.6667, 0.1667, 0.1254], ["N", 0.8333, 0.5, 0.1254], ["N", 0.0, 0.8333, 0.1254], ["N", 1.0, 0.3333, 0.1254], ["Ga", 0.1667, 0.6667, 0.1674], ["Ga", 0.3333, 1.0, 0.1674], ["Ga", 0.1667, 0.1667, 0.1674], ["Ga", 0.3333, 0.5, 0.1674], ["Ga", 0.5, 0.8333, 0.1674], ["Ga", 0.5, 0.3333, 0.1674], ["Ga", 0.6667, 0.6667, 0.1674], ["Ga", 0.8333, 1.0, 0.1674], ["Ga", 0.6667, 0.1667, 0.1674], ["Ga", 0.8333, 0.5, 0.1674], ["Ga", 0.0, 0.8333, 0.1674], ["Ga", 1.0, 0.3333, 0.1674], ["N", 0.0, 0.5, 0.1811], ["N", 0.1667, 0.8333, 0.1811], ["N", 0.0, 0.0, 0.1811], ["N", 0.1667, 0.3333, 0.1811], ["N", 0.3333, 0.6667, 0.1811], ["N", 0.3333, 0.1667, 0.1811], ["N", 0.5, 0.5, 0.1811], ["N", 0.6667, 0.8333, 0.1811], ["N", 0.5, 0.0, 0.1811], ["N", 0.6667, 0.3333, 0.1811], ["N", 0.8333, 0.6667, 0.1811], ["N", 0.8333, 0.1667, 0.1811], ["Ga", 0.0, 0.5, 0.2232], ["Ga", 0.1667, 0.8333, 0.2232], ["Ga", 0.0, 0.0, 0.2232], ["Ga", 0.1667, 0.3333, 0.2232], ["Ga", 0.3333, 0.6667, 0.2232], ["Ga", 0.3333, 0.1667, 0.2232], ["Ga", 0.5, 0.5, 0.2232], ["Ga", 0.6667, 0.8333, 0.2232], ["Ga", 0.5, 0.0, 0.2232], ["Ga", 0.6667, 0.3333, 0.2232], ["Ga", 0.8333, 0.6667, 0.2232], ["Ga", 0.8333, 0.1667, 0.2232], ["N", 0.1667, 0.6667, 0.2369], ["N", 0.3333, 1.0, 0.2369], ["N", 0.1667, 0.1667, 0.2369], ["N", 0.3333, 0.5, 0.2369], ["N", 0.5, 0.8333, 0.2369], ["N", 0.5, 0.3333, 0.2369], ["N", 0.6667, 0.6667, 0.2369], ["N", 0.8333, 1.0, 0.2369], ["N", 0.6667, 0.1667, 0.2369], ["N", 0.8333, 0.5, 0.2369], ["N", 0.0, 0.8333, 0.2369], ["N", 1.0, 0.3333, 0.2369], ["H", 0.3333, 1.0, 0.2589], ["H", 0.1667, 0.1667, 0.2589], ["H", 0.3333, 0.5, 0.2589], ["H", 0.5, 0.8333, 0.2589], ["H", 0.6667, 0.6667, 0.2589], ["H", 0.6667, 0.1667, 0.2589], ["H", 0.8333, 0.5, 0.2589], ["H", 0.0, 0.8333, 0.2589], ["H", 1.0, 0.3333, 0.2589], ["O", 0.9347, 0.8402, 0.6913], ["Ta", 0.1311, 0.4744, 0.9418], ["O", 0.6645, 0.5576, 0.8548], ["O", 0.0863, 0.5086, 0.6939], ["O", 0.6928, 0.6647, 0.9146], ["Ta", 0.8597, 0.9053, 0.7727], ["O", 0.8074, 0.5122, 0.6906], ["O", 0.2035, 0.8656, 0.9601], ["Ta", 0.8357, 0.8563, 0.9365], ["O", 0.5045, 0.0493, 0.8437], ["O", 0.0266, 0.9082, 0.7803], ["O", 0.4046, 0.0978, 0.7482], ["Ta", 0.0204, 0.3484, 0.6694], ["O", 0.6266, 0.7877, 0.6416], ["Ta", 0.744, 0.8682, 0.8329], ["O", 0.0504, 0.144, 0.8711], ["O", 0.7299, 0.7818, 0.7475], ["Sc", 0.3528, 0.659, 0.8832], ["Ta", 0.3078, 0.0274, 0.9384], ["O", 0.1111, 0.7456, 0.7025], ["O", 0.1673, 0.832, 0.6484], ["O", 0.5202, 0.5101, 0.6406], ["O", 0.3474, 0.8382, 0.8699], ["Ta", 0.2899, 0.2812, 0.6703], ["O", 0.9341, 0.327, 0.86], ["O", 0.0423, 0.4994, 0.6421], ["Ta", 0.6779, 0.5193, 0.9401], ["O", 0.47, 0.0931, 0.9143], ["O", 0.7459, 0.9655, 0.6841], ["O", 0.1597, 0.9495, 0.8577], ["O", 0.8231, 0.0056, 0.8038], ["Ta", 0.6684, 0.4882, 0.6625], ["O", 0.3995, 0.7434, 0.6894], ["Ta", 0.5668, 0.96, 0.8723], ["O", 0.6905, 0.833, 0.9601], ["O", 0.2861, 0.577, 0.7825], ["Ta", 0.0468, 0.9784, 0.8829], ["O", 0.1655, 0.3598, 0.7487], ["O", 0.9897, 0.3014, 0.9166], ["O", 0.9912, 0.4905, 0.9611], ["Ta", 0.6437, 0.1609, 0.9384], ["O", 0.9218, 0.9545, 0.6386], ["Sc", 0.2077, 0.682, 0.6687], ["O", 0.9581, 0.6179, 0.8643], ["Ta", 0.126, 0.1887, 0.7318], ["O", 0.3344, 0.6485, 0.6397], ["O", 0.6102, 0.376, 0.7337], ["O", 0.3011, 0.0309, 0.8047], ["Ta", 0.9634, 0.5818, 0.718], ["O", 0.1835, 0.5685, 0.9068], ["O", 0.9482, 0.8005, 0.9071], ["O", 0.8227, 0.6581, 0.9615], ["O", 0.3451, 0.4738, 0.682], ["O", 0.5989, 0.1408, 0.7], ["O", 0.494, 0.0274, 0.9622], ["Ta", 0.4689, 0.6524, 0.6683], ["O", 0.8032, 0.6704, 0.6428], ["O", 0.4177, 0.2655, 0.8634], ["Ta", 0.1608, 0.6408, 0.7821], ["O", 0.5272, 0.834, 0.9016], ["O", 0.8571, 0.1995, 0.6423], ["O", 0.7091, 0.1281, 0.9016], ["O", 0.7749, 0.1497, 0.9613], ["O", 0.3471, 0.2243, 0.6382], ["Ta", 0.1519, 0.9356, 0.6861], ["Ta", 0.0371, 0.5125, 0.8468], ["O", 0.2426, 0.204, 0.7683], ["O", 0.34, 0.1695, 0.9625], ["O", 0.3709, 0.4121, 0.8147], ["O", 0.8817, 0.9999, 0.9099], ["O", 0.7473, 0.7531, 0.8049], ["O", 0.4035, 0.5076, 0.8794], ["O", 0.7651, 0.032, 0.8595], ["Ta", 0.3206, 0.4153, 0.7753], ["O", 0.1374, 0.9992, 0.7283], ["Sc", 0.6671, 0.5885, 0.7324], ["O", 0.0447, 0.5418, 0.7508], ["Ta", 0.3059, 0.9339, 0.8382], ["O", 0.1813, 0.0394, 0.9128], ["O", 0.0947, 0.2555, 0.6951], ["Ta", 0.2266, 0.9966, 0.7664], ["O", 0.5222, 0.484, 0.961], ["O", 0.8679, 0.6366, 0.7412], ["O", 0.1577, 0.3356, 0.9605], ["O", 0.1573, 0.3188, 0.6432], ["Ta", 0.4865, 0.2132, 0.7156], ["Ta", 0.8131, 0.6374, 0.8809], ["O", 0.8563, 0.2682, 0.6911], ["O", 0.1397, 0.083, 0.6706], ["Ta", 0.7017, 0.1016, 0.6727], ["O", 0.4792, 0.5056, 0.7555], ["O", 0.2179, 0.8189, 0.7641], ["O", 0.9794, 0.9566, 0.9619], ["O", 0.339, 0.0365, 0.6912], ["O", 0.9463, 0.0676, 0.7478], ["O", 0.2866, 0.6211, 0.9614], ["O", 0.2145, 0.556, 0.8496], ["O", 0.0083, 0.5102, 0.8076], ["O", 0.5037, 0.3417, 0.6811], ["O", 0.8642, 0.838, 0.8605], ["Ta", 0.4603, 0.4316, 0.8513], ["Ta", 0.8061, 0.8393, 0.6667], ["O", 0.7495, 0.4758, 0.9052], ["O", 0.3116, 0.2463, 0.7124], ["O", 0.69, 0.3677, 0.6389], ["O", 0.6664, 0.3338, 0.9567], ["O", 0.558, 0.8096, 0.8448], ["Ta", 0.9087, 0.1827, 0.8867], ["O", 0.6412, 0.6523, 0.6883], ["O", 0.2155, 0.7621, 0.8184], ["O", 0.5709, 0.0289, 0.6425]]}, "definitions": "The barrier for holes is the channel's valence edge less the insulator's, and that for electrons is the insulator's conduction edge less the channel's. By our own rule, the glass's valence edge passes over one filled level for every 20 anions, which in oxides usually puts it 0.2 to 0.7 eV under the highest, and with nitrogen can put it further. Its conduction edge passes over up to as many empty levels that are spread over fewer than ten atoms.", "run_times": ["r²SCAN and HSE06 on the channel's crystal (4 atoms): 11 s on 16 vCPUs (Intel Xeon).", "melt, quench and vibrations of the glass with PET-MAD, 6 runs (102 atoms): 1,667 to 2,326 s each on 4 vCPUs (AMD EPYC).", "r²SCAN relaxation of the glass in the DFT code, 6 runs (102 atoms): 134 to 610 s each on 16 vCPUs (AMD EPYC, Intel Xeon).", "levels of the glass in the DFT code, once with HSE06 and twice with dielectric-dependent PBE0, 6 runs (102 atoms): 219 to 523 s each on 16 vCPUs (AMD EPYC, Intel Xeon).", "melt and quench of the insulator on the channel with PET-MAD, 10 runs (279 atoms): 696 to 2,383 s each on 16 vCPUs (AMD EPYC, Intel Xeon).", "r²SCAN relaxation of the stack in the DFT code, 10 runs (369 atoms): 390 to 768 s each on 16 vCPUs (AMD EPYC, Intel Xeon)."]}